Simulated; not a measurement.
{"material": "amorphous Si₀.₆Ga₀.₄O₁.₈ on monolayer MoS₂", "family": "amorphous insulators on monolayer channels", "design": {"channel": "MoS2", "host": "Si", "guest": "Ga", "share": 0.4, "nitrogen": 0}, "what": "one periodic stack of amorphous Si₀.₆Ga₀.₄O₁.₈ and monolayer MoS₂, with two interfaces", "formula": "Ga18Mo12H8O85S24Si27", "method": "A stack is periodic, with one perfect trigonal prismatic sheet of 12 formula units between the two faces of a film of the insulator. The film was melted and quenched alone by the learned potential PET-MAD, with every mass set to 25 u, and four hydrogens on each face, which extra anions balance (two H₂O in an oxide). Restraints kept it within 21 Å, the anions apart, and each hydrogen on an anion near its face. That potential, with D3's dispersion, laid the sheet on the film and set the stack's height. Then r²SCAN+rVV10 relaxed its atoms for up to about eight steps at Γ, and r²SCAN at one other k-point lined up the sheet and the film's middle by the potentials at their atoms. The insulator's edges are medians over 6 cells of the glass alone, which PET-MAD quenched and r²SCAN relaxed. They are from PBE0 with 1/ε∞ of exact exchange, in one snapshot of PET-MAD's zero-point and 300 K vibrations. The sheet is cut from the 2H crystal, as r²SCAN+rVV10 relaxes that. Its edges are the free sheet's in HSE06, each moved as spin–orbit coupling moves r²SCAN's. The code is our DFT code, but for the crystal, the spin–orbit shifts and the glass's ε∞, which are VASP's.", "check_against_measurements": {"summary": "This method failed its check, against 20 barriers for holes by photoemission on MoS₂ and WS₂ of one or more layers. A change of insulator was 1.31 eV off (root mean square), where 0.5 was allowed and predicting no change gives 1.28. The values were 1.0 eV off, and the worst, one each of TiO₂ and ZnO, 2.5 eV. Three changes of channel on silica were 0.95 eV off, against 0.57. Six conduction edges by internal photoemission were from 0.4 eV too low to 1.4 eV too high. These figures are from before hydrogen was tethered to the anions in the melt. The channel's gap, which the barrier for electrons subtracts, is unchecked, as are the density, the permittivity and the bonds.", "properties": {}}, "caveats": ["The barriers rest on the dipoles of the film's faces, which the potential and the assumed amount of hydrogen set, and the standard errors leave that out. The potential feels no long-range field, and nothing keeps a film unpolarised. So a stack's barriers are for the film's middle, between faces whose own can differ by 2 eV. An insulator that is grown on a sheet may meet it quite differently, and its screening of the sheet's gap isn't included.", "A stack has a gap if r²SCAN gives it over 0.3 eV at its one k-point. The others are averaged in, and the mean is unsound if they are the majority.", "By our own rule, a cell is partly crystallised if its cations' strongest Bragg peak is over half a perfect crystal's. Glassy ones have 0.15 to 0.4 of it, and some lie between.", "The hybrid's gaps of these glasses can miss those of real films by about 2 eV either way. Silica's is 9.9 eV against a measured 8.9 (Afanas'ev and Stesmans, 2000).", "The quick quench leaves defects in some films, such as molecules of water, or silicon with under four anions."], "against_photoemission": "This very pair wasn't compared. In the check's SiO₂ on monolayer MoS₂, the insulator's conduction edge over the channel's valence edge is 1.41 eV above one group's measured value. In the check's SiO₂ on multilayer MoS₂, the insulator's conduction edge over the channel's valence edge is 0.97 eV above one group's measured value. This design may miss by another amount.", "this_stack": {"electron_barrier_ev": 1.251, "hole_barrier_ev": 3.976, "r2scan_gap_at_one_k_point_ev": 2.071}, "mean_of_all_stacks": {"electron_barrier_ev": 1.469, "hole_barrier_ev": 3.758, "percent_with_a_gap": 100.0}, "partly_crystallised": false, "strongest_bragg_peak_of_the_cations": 0.254, "closest_pair_across_without_hydrogen": {"atoms": "S–Ga", "angstrom": 2.48}, "hydrogens_on_no_anion": 0, "oxygens_with_two_or_more_hydrogens": 0, "silicons_with_under_four_anions": 0, "quench_ps": 13.8, "structure_from_learned_potential": {"lattice_angstrom": [[11.0, 0.0, 0.0], [-5.5, 9.526, 0.0], [0.0, 0.0, 26.746]], "sites_fractional": [["Mo", 0.1628, 0.6633, 0.0516], ["S", 0.827, 0.3286, 0.9934], ["S", 0.8303, 0.331, 0.1099], ["Mo", 0.3293, 0.9965, 0.052], ["S", 0.9964, 0.6631, 0.9933], ["S", 0.996, 0.6636, 0.1095], ["Mo", 0.1619, 0.1624, 0.0522], ["S", 0.8302, 0.8308, 0.9932], ["S", 0.8289, 0.8294, 0.1093], ["Mo", 0.3293, 0.4976, 0.0522], ["S", 0.9967, 0.1618, 0.9937], ["S", 0.9958, 0.1651, 0.1096], ["Mo", 0.4965, 0.8308, 0.052], ["S", 0.1635, 0.4971, 0.9933], ["S", 0.16, 0.4954, 0.1093], ["Mo", 0.4959, 0.3292, 0.0527], ["S", 0.1636, 0.9973, 0.9935], ["S", 0.1612, 0.9957, 0.1096], ["Mo", 0.6628, 0.6632, 0.051], ["S", 0.3294, 0.3308, 0.9951], ["S", 0.3284, 0.3304, 0.1104], ["Mo", 0.8293, 0.9969, 0.0519], ["S", 0.4955, 0.6639, 0.9936], ["S", 0.4981, 0.6645, 0.1095], ["Mo", 0.6627, 0.1638, 0.0526], ["S", 0.3301, 0.8307, 0.9936], ["S", 0.3293, 0.83, 0.11], ["Mo", 0.8292, 0.496, 0.0514], ["S", 0.4965, 0.1633, 0.9944], ["S", 0.4955, 0.1626, 0.1106], ["Mo", 0.9961, 0.8299, 0.0512], ["S", 0.6607, 0.4945, 0.9938], ["S", 0.6637, 0.498, 0.1098], ["Mo", 0.995, 0.3295, 0.0509], ["S", 0.6626, 0.9987, 0.9943], ["S", 0.6633, 0.9973, 0.1104], ["O", 0.3735, 0.45, 0.4878], ["O", 0.1374, 0.8747, 0.6523], ["Si", 0.2362, 0.0588, 0.5403], ["Ga", 0.4956, 0.9203, 0.5], ["Si", 0.2567, 0.4683, 0.5178], ["Si", 0.2588, 0.6643, 0.249], ["Si", 0.494, 0.2951, 0.8427], ["Si", 0.614, 0.4924, 0.4029], ["O", 0.0523, 0.6425, 0.4943], ["O", 0.5305, 0.8008, 0.4525], ["O", 0.1726, 0.9038, 0.5205], ["Si", 0.0651, 0.1839, 0.5688], ["Ga", 0.5588, 0.4574, 0.6045], ["O", 0.393, 0.1492, 0.6953], ["Si", 0.9528, 0.1029, 0.255], ["O", 0.9298, 0.0053, 0.2058], ["Ga", 0.0244, 0.9736, 0.7959], ["O", 0.4285, 0.8787, 0.6948], ["O", 0.238, 0.9049, 0.8719], ["Si", 0.0021, 0.4812, 0.4792], ["O", 0.6123, 0.3134, 0.6236], ["O", 0.3908, 0.4008, 0.6329], ["O", 0.7166, 0.2255, 0.4132], ["O", 0.6897, 0.8687, 0.8898], ["O", 0.4409, 0.644, 0.3709], ["Si", 0.7204, 0.8946, 0.3249], ["O", 0.1182, 0.8493, 0.4252], ["Si", 0.8015, 0.4525, 0.8523], ["O", 0.8972, 0.1196, 0.7085], ["Ga", 0.5373, 0.2093, 0.5657], ["O", 0.6439, 0.9022, 0.7503], ["Si", 0.5291, 0.9506, 0.7422], ["O", 0.0031, 0.1956, 0.6217], ["O", 0.4522, 0.8813, 0.5657], ["O", 0.9257, 0.2716, 0.7908], ["Si", 0.8159, 0.3773, 0.3874], ["O", 0.787, 0.8626, 0.4801], ["O", 0.5286, 0.3695, 0.5405], ["Si", 0.3003, 0.7147, 0.6916], ["O", 0.5456, 0.4878, 0.3498], ["O", 0.3522, 0.0919, 0.5857], ["O", 0.5467, 0.1305, 0.5081], ["Si", 0.1617, 0.8004, 0.4751], ["O", 0.3011, 0.1784, 0.4978], ["O", 0.1615, 0.9399, 0.7646], ["O", 0.6374, 0.4287, 0.7281], ["Si", 0.6845, 0.7695, 0.6173], ["O", 0.2006, 0.7692, 0.2318], ["O", 0.3923, 0.5008, 0.2799], ["Si", 0.3932, 0.7299, 0.5903], ["O", 0.1434, 0.403, 0.8381], ["O", 0.699, 0.6341, 0.6039], ["O", 0.9162, 0.4138, 0.8728], ["O", 0.1363, 0.3497, 0.7054], ["Ga", 0.3319, 0.4615, 0.6834], ["O", 0.874, 0.9952, 0.302], ["O", 0.3867, 0.7578, 0.2876], ["O", 0.5136, 0.3588, 0.4393], ["O", 0.1687, 0.6898, 0.7246], ["O", 0.3905, 0.2553, 0.8895], ["Ga", 0.1255, 0.3262, 0.7766], ["Ga", 0.0813, 0.7892, 0.711], ["Si", 0.5445, 0.4883, 0.7601], ["O", 0.1449, 0.5196, 0.2766], ["O", 0.1525, 0.1318, 0.6845], ["O", 0.9169, 0.178, 0.8838], ["Si", 0.0423, 0.1893, 0.679], ["Ga", 0.1896, 0.8269, 0.3679], ["O", 0.701, 0.0338, 0.5039], ["O", 0.7358, 0.8826, 0.3851], ["O", 0.6179, 0.6506, 0.7484], ["O", 0.9604, 0.4541, 0.4211], ["Ga", 0.0777, 0.4823, 0.3468], ["Ga", 0.2882, 0.1764, 0.745], ["O", 0.3331, 0.6145, 0.5464], ["O", 0.2029, 0.0123, 0.2241], ["O", 0.4067, 0.9992, 0.2758], ["O", 0.8675, 0.874, 0.7609], ["O", 0.1422, 0.1682, 0.7835], ["O", 0.9518, 0.1134, 0.5252], ["O", 0.8771, 0.1937, 0.2426], ["O", 0.3236, 0.6285, 0.2002], ["O", 0.1396, 0.4632, 0.4817], ["O", 0.8962, 0.6519, 0.7121], ["O", 0.8847, 0.3891, 0.3336], ["O", 0.361, 0.6181, 0.7129], ["Si", 0.4985, 0.5936, 0.3243], ["Si", 0.9754, 0.3171, 0.851], ["Ga", 0.8689, 0.9964, 0.8831], ["O", 0.1858, 0.6573, 0.3783], ["O", 0.1222, 0.2036, 0.2625], ["O", 0.7509, 0.48, 0.3934], ["O", 0.763, 0.8963, 0.5768], ["Ga", 0.7284, 0.2094, 0.4796], ["Si", 0.8005, 0.9711, 0.5224], ["O", 0.8689, 0.3633, 0.5109], ["Si", 0.2376, 0.9162, 0.2605], ["Ga", 0.2477, 0.0566, 0.6467], ["O", 0.1447, 0.3651, 0.3556], ["O", 0.8405, 0.4975, 0.794], ["Si", 0.7225, 0.8167, 0.7326], ["Ga", 0.374, 0.7406, 0.4044], ["O", 0.816, 0.3692, 0.7053], ["Si", 0.8167, 0.5003, 0.7349], ["O", 0.7446, 0.8271, 0.6727], ["O", 0.1853, 0.3385, 0.5561], ["O", 0.2699, 0.6839, 0.6317], ["O", 0.6258, 0.1221, 0.7258], ["Ga", 0.8205, 0.217, 0.7338], ["Si", 0.429, 0.3401, 0.4897], ["Ga", 0.2089, 0.3736, 0.2936], ["O", 0.3202, 0.8207, 0.466], ["O", 0.1271, 0.0776, 0.5767], ["O", 0.9907, 0.9458, 0.8622], ["Si", 0.6717, 0.791, 0.4351], ["O", 0.5377, 0.4478, 0.8179], ["O", 0.4452, 0.9336, 0.7926], ["O", 0.4035, 0.1716, 0.8009], ["O", 0.3981, 0.9042, 0.3675], ["O", 0.6462, 0.3109, 0.8555], ["O", 0.6388, 0.735, 0.3027], ["O", 0.5187, 0.7188, 0.618], ["O", 0.3839, 0.3875, 0.7399], ["O", 0.8029, 0.5765, 0.8847], ["O", 0.6503, 0.6352, 0.4325], ["Ga", 0.3079, 0.9656, 0.8116], ["Si", 0.4623, 0.9155, 0.3105], ["Ga", 0.5877, 0.2525, 0.69], ["O", 0.146, 0.8786, 0.3112], ["O", 0.6273, 0.9715, 0.3144], ["H", 0.8628, 0.2447, 0.2692], ["H", 0.9898, 0.9646, 0.2051], ["H", 0.1984, 0.0907, 0.2395], ["H", 0.3766, 0.5846, 0.2112], ["H", 0.6322, 0.9118, 0.8921], ["H", 0.4125, 0.3176, 0.9177], ["H", 0.8653, 0.6735, 0.8761], ["H", 0.1702, 0.9329, 0.8808]]}, "structure_after_r2scan": {"lattice_angstrom": [[11.0, 0.0, 0.0], [-5.5, 9.526, 0.0], [0.0, 0.0, 26.746]], "sites_fractional": [["Mo", 0.1065, 0.5878, 0.0478], ["S", 0.7709, 0.2539, 0.9881], ["S", 0.7746, 0.2542, 0.1053], ["Mo", 0.2725, 0.9203, 0.0475], ["S", 0.9405, 0.588, 0.9895], ["S", 0.9389, 0.5869, 0.1061], ["Mo", 0.1061, 0.0858, 0.0471], ["S", 0.7719, 0.7526, 0.9887], ["S", 0.7719, 0.7542, 0.106], ["Mo", 0.2717, 0.42, 0.0478], ["S", 0.9385, 0.0829, 0.9882], ["S", 0.938, 0.0883, 0.1037], ["Mo", 0.4382, 0.7533, 0.0477], ["S", 0.1082, 0.4237, 0.9887], ["S", 0.1038, 0.4187, 0.1057], ["Mo", 0.4385, 0.2533, 0.0479], ["S", 0.1061, 0.919, 0.9889], ["S", 0.1053, 0.92, 0.1059], ["Mo", 0.6059, 0.5873, 0.0473], ["S", 0.2715, 0.2537, 0.9898], ["S", 0.2709, 0.2524, 0.1063], ["Mo", 0.7704, 0.9184, 0.0468], ["S", 0.4383, 0.5865, 0.9891], ["S", 0.4398, 0.5866, 0.1056], ["Mo", 0.606, 0.0876, 0.0475], ["S", 0.2724, 0.754, 0.9891], ["S", 0.2725, 0.7546, 0.106], ["Mo", 0.773, 0.4202, 0.0472], ["S", 0.439, 0.0873, 0.9892], ["S", 0.4394, 0.087, 0.1062], ["Mo", 0.9386, 0.7538, 0.0476], ["S", 0.6056, 0.4204, 0.9896], ["S", 0.6064, 0.4206, 0.1058], ["Mo", 0.9392, 0.255, 0.0455], ["S", 0.6029, 0.9197, 0.9892], ["S", 0.6058, 0.9203, 0.106], ["O", 0.3831, 0.4662, 0.4895], ["O", 0.1539, 0.9005, 0.6542], ["Si", 0.2481, 0.0759, 0.5418], ["Ga", 0.5062, 0.9347, 0.5008], ["Si", 0.2687, 0.4862, 0.5204], ["Si", 0.2658, 0.6723, 0.2496], ["Si", 0.5169, 0.3208, 0.8417], ["Si", 0.6245, 0.5061, 0.4045], ["O", 0.0602, 0.6603, 0.4954], ["O", 0.5389, 0.8128, 0.454], ["O", 0.1854, 0.9213, 0.5219], ["Si", 0.0738, 0.1986, 0.5697], ["Ga", 0.574, 0.4782, 0.6055], ["O", 0.4104, 0.1755, 0.6963], ["Si", 0.9648, 0.1075, 0.2558], ["O", 0.9463, 0.006, 0.2086], ["Ga", 0.0392, 0.007, 0.7996], ["O", 0.4451, 0.9027, 0.6961], ["O", 0.2496, 0.9301, 0.8727], ["Si", 0.0128, 0.499, 0.4813], ["O", 0.6262, 0.3342, 0.6249], ["O", 0.4062, 0.4246, 0.6332], ["O", 0.7266, 0.2401, 0.415], ["O", 0.7452, 0.9307, 0.8785], ["O", 0.4503, 0.6556, 0.3727], ["Si", 0.7297, 0.9048, 0.3259], ["O", 0.1322, 0.8675, 0.426], ["Si", 0.8227, 0.4826, 0.8511], ["O", 0.9145, 0.1458, 0.711], ["Ga", 0.5505, 0.2296, 0.567], ["O", 0.6607, 0.927, 0.7511], ["Si", 0.5453, 0.9749, 0.7437], ["O", 0.0096, 0.2078, 0.6225], ["O", 0.4646, 0.8984, 0.5665], ["O", 0.9467, 0.2996, 0.7931], ["Si", 0.8267, 0.3923, 0.3894], ["O", 0.7958, 0.8759, 0.4815], ["O", 0.5404, 0.3885, 0.5417], ["Si", 0.3138, 0.7397, 0.6941], ["O", 0.5555, 0.4994, 0.3514], ["O", 0.3655, 0.112, 0.587], ["O", 0.5595, 0.1489, 0.5101], ["Si", 0.1729, 0.8175, 0.4762], ["O", 0.3128, 0.1955, 0.4993], ["O", 0.1777, 0.9722, 0.766], ["O", 0.6545, 0.4542, 0.7284], ["Si", 0.699, 0.7921, 0.6198], ["O", 0.2096, 0.7785, 0.2323], ["O", 0.3991, 0.5101, 0.2823], ["Si", 0.4071, 0.7496, 0.5931], ["O", 0.1742, 0.4569, 0.8318], ["O", 0.7115, 0.6558, 0.6061], ["O", 0.9422, 0.4524, 0.8721], ["O", 0.1519, 0.3751, 0.7033], ["Ga", 0.3489, 0.4882, 0.6834], ["O", 0.8839, 0.0048, 0.3038], ["O", 0.395, 0.7664, 0.288], ["O", 0.5232, 0.373, 0.4409], ["O", 0.1848, 0.7203, 0.7274], ["O", 0.4219, 0.2814, 0.8908], ["Ga", 0.1482, 0.3609, 0.7746], ["Ga", 0.0959, 0.8186, 0.7134], ["Si", 0.561, 0.5139, 0.7602], ["O", 0.1529, 0.5298, 0.2785], ["O", 0.1686, 0.1566, 0.6848], ["O", 0.9803, 0.2382, 0.8878], ["Si", 0.0565, 0.2119, 0.6796], ["Ga", 0.2016, 0.8419, 0.3687], ["O", 0.7109, 0.0487, 0.5041], ["O", 0.7438, 0.8946, 0.3864], ["O", 0.6352, 0.6762, 0.7484], ["O", 0.9706, 0.4666, 0.4235], ["Ga", 0.0873, 0.4956, 0.3482], ["Ga", 0.302, 0.1987, 0.7462], ["O", 0.3499, 0.6289, 0.551], ["O", 0.2144, 0.0217, 0.2234], ["O", 0.4162, 0.0086, 0.2762], ["O", 0.8876, 0.8989, 0.7625], ["O", 0.158, 0.2001, 0.783], ["O", 0.9624, 0.1288, 0.5253], ["O", 0.8867, 0.194, 0.24], ["O", 0.3243, 0.6314, 0.2003], ["O", 0.1542, 0.4877, 0.4847], ["O", 0.9124, 0.6769, 0.71], ["O", 0.8948, 0.405, 0.3356], ["O", 0.3694, 0.6386, 0.7155], ["Si", 0.5067, 0.6042, 0.326], ["Si", 0.0115, 0.3632, 0.8512], ["Ga", 0.9216, 0.0535, 0.896], ["O", 0.1945, 0.6704, 0.3801], ["O", 0.1325, 0.2123, 0.2653], ["O", 0.7629, 0.4958, 0.3963], ["O", 0.7735, 0.9156, 0.5779], ["Ga", 0.7405, 0.2261, 0.4813], ["Si", 0.8106, 0.9868, 0.523], ["O", 0.8805, 0.3795, 0.5132], ["Si", 0.2475, 0.9258, 0.2605], ["Ga", 0.2654, 0.0818, 0.6483], ["O", 0.1523, 0.3769, 0.358], ["O", 0.8638, 0.5343, 0.7935], ["Si", 0.7418, 0.8436, 0.7344], ["Ga", 0.382, 0.7516, 0.4054], ["O", 0.8316, 0.3922, 0.7072], ["Si", 0.8346, 0.5274, 0.7346], ["O", 0.765, 0.8539, 0.6742], ["O", 0.1933, 0.3543, 0.5577], ["O", 0.2836, 0.7068, 0.6342], ["O", 0.6426, 0.1463, 0.7275], ["Ga", 0.8372, 0.2417, 0.7374], ["Si", 0.4395, 0.3571, 0.4911], ["Ga", 0.2155, 0.3828, 0.2959], ["O", 0.3306, 0.8356, 0.4678], ["O", 0.138, 0.0943, 0.5776], ["O", 0.0307, 0.9938, 0.8662], ["Si", 0.6802, 0.8037, 0.4364], ["O", 0.5546, 0.4727, 0.8177], ["O", 0.4588, 0.9579, 0.7932], ["O", 0.4202, 0.1971, 0.801], ["O", 0.4082, 0.9148, 0.3679], ["O", 0.6708, 0.3365, 0.8507], ["O", 0.6472, 0.7449, 0.3043], ["O", 0.5335, 0.7436, 0.6225], ["O", 0.401, 0.4132, 0.7396], ["O", 0.8065, 0.5965, 0.8838], ["O", 0.6592, 0.648, 0.4344], ["Ga", 0.3229, 0.9908, 0.8131], ["Si", 0.471, 0.9243, 0.3106], ["Ga", 0.6051, 0.2769, 0.6918], ["O", 0.1564, 0.8892, 0.3114], ["O", 0.6362, 0.9807, 0.3147], ["H", 0.8658, 0.2433, 0.2654], ["H", 0.014, 0.9746, 0.2071], ["H", 0.216, 0.1037, 0.2382], ["H", 0.3779, 0.5873, 0.21], ["H", 0.6751, 0.9297, 0.9004], ["H", 0.4641, 0.3312, 0.9215], ["H", 0.8749, 0.6951, 0.8832], ["H", 0.1804, 0.9581, 0.8804]]}, "definitions": "The barrier for holes is the channel's valence edge less the insulator's, and that for electrons is the insulator's conduction edge less the channel's. By our own rule, the glass's valence edge passes over one filled level for every 20 anions, which in oxides usually puts it 0.2 to 0.7 eV under the highest, and with nitrogen can put it further. Its conduction edge passes over up to as many empty levels that are spread over fewer than ten atoms.", "run_times": ["r²SCAN and HSE06 on the channel in our DFT code, 2 runs (3 to 12 atoms): 8 to 30 s each on 16 vCPUs (AMD EPYC, Intel Xeon).", "melt, quench and vibrations of the glass with PET-MAD, 6 runs (112 atoms): 2,393 to 4,398 s each on 4 vCPUs (AMD EPYC).", "r²SCAN relaxation of the glass in our DFT code, 6 runs (112 atoms): 117 to 2,294 s each on 16 vCPUs (AMD EPYC, Intel Xeon).", "levels of the glass in our DFT code, once with HSE06 and twice with dielectric-dependent PBE0, 6 runs (112 atoms): 257 to 358 s each on 16 vCPUs (AMD EPYC).", "melt and quench of the film with PET-MAD, 16 runs (138 atoms): 972 to 2,376 s each on 4 vCPUs (AMD EPYC, Intel Xeon).", "relaxation of the sheet on the film with PET-MAD and D3, 16 runs (174 atoms): 334 to 1,632 s each on 4 vCPUs (AMD EPYC, Intel Xeon).", "r²SCAN+rVV10 relaxation of the stack in our DFT code, 16 runs (174 atoms): 50 to 188 s each on 16 vCPUs (AMD EPYC, Intel Xeon)."]}